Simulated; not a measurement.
{"formula": "Dy3InN", "space_group": "Pm-3m", "property": "plasma frequency and Fermi velocity", "method": {"name": "r²SCAN", "program": "Our DFT code and BoltzTraP2 26.3.1", "known_error": "In our tests on 28 metals, its plasma frequencies missed the measured ones by 13% in the median and were mostly too high, most of all in the magnets Fe and FeSn, at 1.7 and 2.6 times the measured."}, "notes": ["BoltzTraP2 interpolated the bands from 85 irreducible k-points. The sums over the Fermi surface are at 300 K, without spin–orbit coupling. The plasma frequency is Drude's, unscreened. All electrons are taken to have one mean free path λ, which isn't calculated. Correlations that make electrons heavier are left out.", "The remaining notes are on the crystal's structure and ground state.", "Dy is calculated as trivalent, with its 4f electrons held in the core, so their moment and levels are left out. Its PAW file is pslibrary's, regenerated with an added f projector that was set by agreement with VASP."], "structure": {"cell": {"a": 4.791}, "sites": [["Dy", "3c", 0, 0.5, 0.5], ["In", "1a", 0, 0, 0], ["N", "1b", 0.5, 0.5, 0.5]], "relaxed_in": "r²SCAN", "starting_structure": "a measured one from the Crystallography Open Database"}, "values": {"plasma_frequency_eV": 3.29, "rms_fermi_velocity_1e5_m_per_s": 5.04, "resistivity_times_mean_free_path_1e-16_ohm_m2": 22.9}, "ground_state": {"method": "r²SCAN", "program": "our DFT code", "energy_above_hull_meV_per_atom": 0, "magnetic_order_without_4f_moments": "none"}, "run_times": {"this_property": ["Our DFT code, r²SCAN single point with band energies, 3 runs (5 atoms, 500 k-points): from 8 s (bands at 40 k-points) to 15 s (bands at 320 k-points) on 4 vCPUs (AMD EPYC), summing to 34 s.", "BoltzTraP2, band interpolation and Boltzmann transport, 2 runs (5 atoms, 2 bands): 2 s (40 irreducible k-points) and 2 s (85 irreducible k-points) on 4 vCPUs (Intel Xeon).", "Together these used 2.5 vCPU-minutes."]}}